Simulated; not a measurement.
{"formula": "Sc2Te3", "space_group": "P-31c", "property": "electronic permittivity and Born charges", "method": {"name": "HSE06 perturbation theory, with the ions held, on the structure from r²SCAN+rVV10", "program": "dft", "known_error": "In our tests of HSE06 on 19 crystals without moments, the electronic permittivity was typically 2% from the measured one, and at worst 35% too low."}, "notes": ["The structure's stability wasn't tested in HSE06.", "The remaining notes are on the crystal's structure and ground state.", "The ground state's band edges weren't searched for again with spin–orbit coupling, so its gap with that may be too wide. The ground state's two gaps alone don't show whether spin–orbit coupling has inverted the bands.", "With spin–orbit coupling a gap in r²SCAN+rVV10 is usually too narrow, unless the bands are inverted, so it needn't be nearer the real one than the gap without."], "caution": "Some of these results are doubtful; see the notes after them.", "values": {"electronic_permittivity": null, "refractive_index": null, "principal_refractive_indices": null, "birefringence": null, "reflectance_below_the_gap": null, "electronic_polarisability_Å3_per_formula_unit": null, "electronic_permittivity_tensor": null, "born_charges_e": null}, "structure": {"cell": {"a": 7.139, "c": 13.571}, "sites": [["Sc", "2b", 0, 0, 0], ["Sc", "2c", "1/3", "2/3", 0.25], ["Sc", "4f", "1/3", "2/3", 0.5077], ["Te", "12i", 0.0058, 0.3346, 0.1251]], "relaxed_in": "r²SCAN+rVV10", "starting_structure": "a calculated one from the Open Quantum Materials Database"}, "ground_state": {"method": "r²SCAN+rVV10", "program": "dft", "energy_above_hull_meV_per_atom": 0, "magnetic_order": "none"}, "notes_on_the_results": {"notes": ["The numbers that follow are only as calculated, and are too unsure to count as results. The response to a field didn't converge with the k-points of our usual mesh, and no finer one was run.", "Electronic permittivity ε∞, with the ions held: 9.73 in the plane of a and b and 9.81 along c, with a mean of 9.75. Well below the gap and above the vibrations, the mean gives a refractive index of 3.123, and the birefringence is 0.014, with the higher index for a field along c.", "Born charges in e, as means over directions: Sc1 +3.93 (principal values +2.55, +4.62 and +4.62), Sc2 +4.82 (principal values +3.73, +3.73 and +7.01), Sc3 +3.40 (principal values +2.35, +3.92 and +3.92), Te −2.59 (principal values −3.84, −2.37 and −1.56).", "Where the gap without exact exchange is narrow or closed, as it is here, HSE06's electronic permittivity can be far off.", "Spin–orbit coupling more than halves the gap in r²SCAN+rVV10, so these values, which leave it out, may be far off.", "The remaining notes are on the crystal's structure and ground state.", "In r²SCAN+rVV10, a gap as narrow as this crystal's is often half the real one, or less."]}, "run_times": {"this_property": ["HSE06 single point (20 atoms, 18 k-points): 93 s on 16 vCPUs (Intel Xeon).", "HSE06 DFPT permittivity and Born charges with their ground state (20 atoms, 18 k-points): 31 min on 32 vCPUs (Intel Xeon).", "Together these used 17 vCPU-hours."]}}